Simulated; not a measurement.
{"formula": "BaPd2InAl", "space_group": "P4/nmm", "property": "relaxed structure and formation energy", "method": {"name": "r²SCAN", "program": "dft", "known_error": "On alloys and other crystals with few anions or none in our tests, it missed measured formation enthalpies by 0.05 eV per atom and volumes by 1.5% on average. Its competing phases and elements may have used any of our builds. Put on one zero, their energies agreed within 0.13 meV per atom in nine of ten, but about one magnetic run in fifty ended in another state."}, "notes": ["A learned potential took the relaxation's first steps, and DFT finished it. No distortion of lower symmetry was looked for, except any that an order of spins or orbitals brings, so the crystal may be unstable against one.", "The hull is built from a list of measured and predicted phases of these elements, in the same method. Most of those were relaxed by a learned potential and then loosely by DFT, which in a few left the potential's cell as it was.", "In our tests the cohesive energies of 22 transition metals missed by 0.4 eV per atom on average, and a compound carries its elements' errors in proportion.", "The states at the Fermi level are averaged over about 0.1 eV.", "A label such as Pd1 counts that element's sites, in the structure's order.", "Our list of phases has no other structure of this formula, so none was compared."], "values": {"formation_energy_eV_per_atom": -0.703, "energy_above_hull_meV_per_atom": 80, "cohesive_energy_eV_per_atom": 3.95, "band_gap_eV": 0.0, "states_at_fermi_level_per_eV_per_atom": 0.53, "unenhanced_sommerfeld_coefficient_mJ_per_K2_per_mol_of_atoms": 1.26, "density_g_per_cm3": 7.15, "volume_Å3_per_atom": 22.86, "magnetic_order": "none", "dimensions_of_bonding": 3, "is_polar": false, "nearest_neighbours_Å": {"Pd–Al": 2.57, "Pd–In": 2.81, "Ba–Pd": 3.42}, "neighbours": {"Ba": "8 Pd (4 at 3.42 and 4 at 3.50 Å), 5 Al (4 at 3.57 and 1 at 3.61 Å) and 4 In at 3.64 Å", "Pd1": "4 Al at 2.57 Å, 4 Pd at 3.28 Å and 4 Ba at 3.42 Å", "Pd2": "1 Al at 2.63 Å, 4 In at 2.81 Å and 4 Ba at 3.50 Å", "In": "4 Pd at 2.81 Å, 4 In at 3.28 Å and 4 Ba at 3.64 Å [distorted cuboctahedron]", "Al": "5 Pd (4 at 2.57 and 1 at 2.63 Å) and 5 Ba (4 at 3.57 and 1 at 3.61 Å)"}, "shortest_distances_of_other_pairs_Å": {"Al–Al": 3.95}, "lowest_mixture_of_other_formulas": [{"formula": "BaPdIn", "space_group": "C2/m", "share_of_atoms": 0.6, "formation_energy_eV_per_atom": -0.687, "structure_is_from": "Alexandria"}, {"formula": "PdAl", "space_group": "P2_13", "share_of_atoms": 0.4, "formation_energy_eV_per_atom": -0.926, "structure_is_from": "the Materials Project"}], "energy_above_that_mixture_meV_per_atom": 80}, "structure": {"origin_choice": 2, "cell": {"a": 4.636, "c": 10.638}, "sites": [["Ba", "2c", 0.25, 0.25, 0.2362], ["Pd", "2a", 0.75, 0.25, 0], ["Pd", "2c", 0.25, 0.25, 0.6496], ["In", "2b", 0.75, 0.25, 0.5], ["Al", "2c", 0.25, 0.25, 0.8966]], "relaxed_in": "r²SCAN", "before_relaxation": {"source": "a calculated one from the Open Quantum Materials Database", "space_group": "P4/nmm", "origin_choice": 2, "cell": {"a": 4.653, "c": 10.72}, "sites": [["Ba", "2c", 0.25, 0.25, 0.2363], ["Pd", "2a", 0.75, 0.25, 0], ["Pd", "2c", 0.25, 0.25, 0.6517], ["In", "2b", 0.75, 0.25, 0.5], ["Al", "2c", 0.25, 0.25, 0.8957]]}}, "notes_on_the_results": {"notes": ["The formation energy is relative to bcc Ba, fcc Pd (ferromagnetic in r²SCAN, unlike the real metal; the moments lower that metal by about 10 meV per Pd atom), tetragonal In and fcc Al.", "No lower state came from starting with parallel or opposed spins."]}, "run_times": {"relaxation_and_ground_state": ["The learned potential PET-MAD, first guess at the structure, which DFT may not use (10 atoms): 12 s on 4 vCPUs (Intel Xeon).", "r²SCAN single point, 6 runs (10 atoms): from 11 s (144 k-points, light settings) to 43 s (384 k-points) on 4 vCPUs (Intel Xeon), summing to 2.4 min.", "r²SCAN single point, 3 runs (20 atoms, 72 k-points, spin-polarised, light settings): 14 to 33 s each on 16 vCPUs (Intel Xeon), summing to 66 s.", "r²SCAN relaxation (10 atoms, 192 k-points, 5 steps): 14 s on 16 vCPUs (Intel Xeon).", "r²SCAN single point with band energies (10 atoms, 196 k-points, bands at 121 k-points): 10 s on 16 vCPUs (Intel Xeon).", "Together these used 34 vCPU-minutes."]}}